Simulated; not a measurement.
{"material": "Fd-3m TiW(100) [bcc (100)] on P-6m2 TaN(10-10)", "family": "joints between two conductors", "design": {"substrate": "TaN P-6m2", "film": "TiW", "fit": 1}, "method": "One abrupt interface between two stoichiometric slabs in vacuum, at 0 K, with the film strained to the substrate. Indices are on the axes of each space group's standard setting. Each crystal was relaxed beforehand in r²SCAN+rVV10 in VASP. The learned potential PET-MAD ranked its faces and endings, and with D3 chose the arrangement, and but for magnetic metals and some other magnets set the film's thinning and inner displacements and each slab's far face, which DFT holds as they are. r²SCAN+rVV10 in our DFT code (PAW, 480 eV, dipole correction) relaxed up to 6 Å on each side of the interface, and the same atoms of each slab alone, for up to three pairs of endings. The values are those of the pair with the highest work of separation less the cost of its two cuts, which is the potential's less what the bare slabs gain in DFT.", "check_against_measurements": {"summary": "The works were compared with published values for 30 pairs. The 6 pairs of solid elements, whose values rest on estimated surface energies, were 0.27 J/m² off (root mean square), but the 24 of a metal on a carbide, nitride or boride, mostly measured as liquid drops and then raised by 28% (the median by which the solid metals' calculated surface energies exceed their liquids' measured surface tensions), were 1.3 J/m² too high on average, and their differences hardly beat predicting none (1.15 against 1.26 J/m²). The work functions of 41 faces, nearly all of elements, were 0.31 eV off, and 0.11 eV too low on average. Works between other compounds, and the distance, are unchecked. About a fifth of the library was added after this comparison: most of its magnets, ordered alloys and semimetals, every crystal of over 24 atoms, and those with Pr, Nd or a noble gas.", "properties": {"work of separation": {"bar": "missed, with an error in a change of 1.18 J/m², against a bar of 0.45 and 1.44 for predicting no change", "least_change_taken_as_resolved": "1.45 J/m²"}, "contact potential": {"bar": "missed, with an error in a change of 0.41 eV, against a bar of 0.30 and 0.82 for predicting no change", "least_change_taken_as_resolved": "0.45 eV"}}}, "warnings": ["TiW is a small ordered cell, which stands for a crystal whose mixed atoms are usually disordered.", "Nothing tests how far the two crystals would react in time, or whether this interface could be grown. Other faces, endings or oxygen contents can give very different values."], "substrate": {"formula": "TaN", "space_group": "P-6m2", "lattice_lengths_A": [2.931, 2.931, 2.881], "face": "(10-10)", "cells_in_the_ending": 1, "outer_planes_before_relaxing": "N, Ta at 0.8 Å, N at 2.5 Å", "on_the_relaxed_bare_face": "each element's outermost atom lies at a depth of 0.0 Å for N and 0.6 Å for Ta", "bare_work_function_eV": 5.44}, "film": {"formula": "TiW", "space_group": "Fd-3m", "lattice_lengths_A": [6.341, 6.341, 6.341], "face": "(100)", "cells_in_the_ending": 1, "outer_planes_before_relaxing": "TiW, TiW at 1.6 Å", "on_the_relaxed_bare_face": "each element's outermost atom lies at a depth of 0.0 Å for Ti and 0.2 Å for W", "note": "The lattice lengths are the unstrained crystal's, and the bare levels the strained film's.", "bare_work_function_eV": 3.73}, "fit": "2 cells of TiW(100) on 5 of TaN(10-10), with [010] along [1-21-6], in 42.2 Å² and 82 atoms; the film is strained by +3.3% and +1.6% in the plane and −3.1% along its normal", "values": {"work_of_separation_J_per_m2": 3.37, "shortest_distance_across_A": 1.92, "contact_potential_eV": -1.7}, "standard_errors": {}, "definitions": {"work_of_separation_J_per_m2": "The energy to part the interface into two relaxed slabs, with the film still strained.", "shortest_distance_across_A": "The shortest distance between an atom of the substrate and one of the film.", "contact_potential_eV": "The film's work function less the substrate's, on the bare faces that join."}, "search": ["the learned potential PET-MAD, with D3's dispersion, relaxed 32 placings, and has a work of separation of 3.71 J/m² for this one", "TaN ends, before relaxing and in one cell of its face, in N, Ta at 0.8 Å, N at 2.5 Å", "TiW ends, before relaxing and in one cell of its face, in TiW, TiW at 1.6 Å", "TiW's indices are on its ordered cell's axes, and its (100) is the (100) face of its parent bcc"], "other_endings": [], "bonding": "shortest distance across 1.92 Å (Ti–N, the film's atom first); contacts within 1.17 times their covalent radii and 0.7 Å of both atoms' shortest: Ti–N 7.1 per nm² at 1.92–2.37 Å, W–N 9.5 per nm² at 2.16–2.54 Å, Ti–Ta 2.4 per nm² at 2.67 Å, W–Ta 2.4 per nm² at 2.89 Å", "structure": {"cell_A": [[-5.762, 2.93, 0.0], [-2.881, -5.861, 0.0], [0.0, 0.0, 38.4]], "symbols": "Ta N Ta N Ta N Ta N Ta N Ta N Ta N Ta N Ta N Ta N Ta N Ta N Ta N Ta N Ta N Ta N Ta N Ta N Ta N Ta N Ta N Ta N Ta N Ta N Ta N Ti W Ti W Ti W Ti W Ti W Ti W Ti W Ti W Ti W Ti W Ti W Ti W Ti W Ti W Ti W Ti W", "substrate_atoms": 50, "positions_from_the_learned_potential_A": [[-5.76, 0.0, 7.46], [-4.32, -1.46, 8.3], [-5.76, -1.46, 9.98], [-4.32, -2.93, 10.83], [-5.76, -0.0, 12.51], [-4.32, -1.47, 13.36], [-5.76, -1.46, 15.05], [-4.32, -2.93, 15.88], [-5.75, -2.97, 17.55], [-4.41, -1.41, 18.37], [-2.88, -5.86, 7.46], [-4.32, 1.47, 8.3], [-5.76, 1.47, 9.98], [-4.32, -0.0, 10.83], [-5.76, 2.93, 12.51], [-4.32, 1.47, 13.36], [-5.76, 1.47, 15.06], [-4.33, -0.0, 15.88], [-5.77, 0.0, 17.6], [-4.3, 1.4, 18.35], [-2.88, 0.0, 7.46], [-1.44, -1.46, 8.3], [-2.88, -1.46, 9.98], [-1.44, -2.93, 10.83], [-2.88, -0.0, 12.51], [-1.44, -1.47, 13.36], [-2.88, -1.46, 15.06], [-1.45, -2.93, 15.88], [-2.89, -2.9, 17.62], [-1.45, -1.44, 18.29], [-5.76, -2.93, 7.46], [-4.32, -4.39, 8.3], [-5.76, -4.4, 9.98], [-1.44, -0.0, 10.83], [-5.76, -2.93, 12.51], [-4.32, -4.4, 13.36], [-2.88, 1.46, 15.05], [-1.43, 0.0, 15.89], [-2.89, 0.02, 17.62], [-4.24, -4.36, 18.39], [-2.88, -2.93, 7.46], [-7.2, -1.46, 8.3], [-2.88, -4.4, 9.98], [-7.2, -2.93, 10.83], [-2.88, -2.93, 12.51], [-7.2, -1.47, 13.36], [-2.88, -4.4, 15.07], [-7.21, -2.94, 15.89], [-8.63, -2.93, 17.65], [-7.23, -1.5, 18.42], [-5.12, 2.47, 30.94], [-2.24, 1.0, 30.71], [-2.96, -4.13, 29.44], [-1.52, -1.2, 29.42], [-2.24, 1.0, 27.87], [-5.12, 2.47, 27.84], [-1.52, -1.19, 26.31], [-2.96, -4.13, 26.31], [-5.12, 2.47, 24.78], [-2.25, 1.0, 24.79], [-3.0, -4.15, 23.21], [-1.53, -1.18, 23.26], [-2.31, 1.07, 21.64], [-5.14, 2.5, 21.67], [-1.6, -1.28, 20.2], [-2.94, -4.15, 20.2], [-3.68, -1.92, 30.94], [-6.56, -0.47, 30.71], [-4.4, 0.27, 29.44], [-5.84, -2.66, 29.42], [-6.57, -0.46, 27.87], [-3.68, -1.93, 27.84], [-5.84, -2.66, 26.31], [-4.4, 0.27, 26.31], [-3.68, -1.93, 24.79], [-6.56, -0.47, 24.8], [-4.36, 0.3, 23.22], [-5.85, -2.67, 23.24], [-6.53, -0.41, 21.82], [-3.68, -1.97, 21.75], [-5.95, -2.07, 20.04], [-4.36, 0.23, 20.2]], "relaxed_positions_A": [[-5.76, 0.0, 7.46], [-4.32, -1.46, 8.3], [-5.76, -1.46, 9.98], [-4.32, -2.93, 10.83], [-5.76, 0.0, 12.51], [-4.32, -1.47, 13.36], [-5.76, -1.47, 15.05], [-4.31, -2.93, 15.89], [-5.75, -2.97, 17.58], [-4.39, -1.42, 18.36], [-2.88, -5.86, 7.46], [-4.32, 1.47, 8.3], [-5.76, 1.47, 9.98], [-4.32, -0.0, 10.83], [-5.76, 2.93, 12.51], [-4.32, 1.47, 13.36], [-5.76, 1.46, 15.05], [-4.33, -0.01, 15.89], [-5.77, -0.01, 17.6], [-4.32, 1.39, 18.34], [-2.88, 0.0, 7.46], [-1.44, -1.46, 8.3], [-2.88, -1.46, 9.98], [-1.44, -2.93, 10.83], [-2.88, 0.0, 12.51], [-1.44, -1.47, 13.36], [-2.88, -1.46, 15.06], [-1.44, -2.93, 15.9], [-2.89, -2.9, 17.61], [-1.44, -1.45, 18.27], [-5.76, -2.93, 7.46], [-4.32, -4.39, 8.3], [-5.76, -4.4, 9.98], [-1.44, -0.0, 10.83], [-5.76, -2.93, 12.51], [-4.32, -4.4, 13.36], [-2.88, 1.46, 15.06], [-1.42, 0.0, 15.9], [-2.88, 0.01, 17.62], [-4.22, -4.38, 18.36], [-2.88, -2.93, 7.46], [-7.2, -1.46, 8.3], [-2.88, -4.4, 9.98], [-7.2, -2.93, 10.83], [-2.88, -2.93, 12.51], [-7.2, -1.47, 13.36], [-2.88, -4.4, 15.06], [-7.21, -2.94, 15.91], [-8.62, -2.93, 17.64], [-7.23, -1.48, 18.41], [-5.15, 2.51, 30.95], [-2.27, 1.03, 30.73], [-2.99, -4.09, 29.45], [-1.55, -1.16, 29.43], [-2.28, 1.04, 27.89], [-5.15, 2.5, 27.85], [-1.55, -1.16, 26.33], [-2.99, -4.09, 26.33], [-5.15, 2.5, 24.78], [-2.27, 1.04, 24.79], [-3.03, -4.14, 23.2], [-1.56, -1.12, 23.24], [-2.34, 1.13, 21.62], [-5.17, 2.53, 21.65], [-1.68, -1.24, 20.17], [-2.94, -4.13, 20.22], [-3.71, -1.89, 30.95], [-6.6, -0.43, 30.73], [-4.43, 0.3, 29.45], [-5.87, -2.63, 29.43], [-6.6, -0.43, 27.89], [-3.71, -1.89, 27.85], [-5.87, -2.63, 26.33], [-4.43, 0.3, 26.33], [-3.71, -1.9, 24.79], [-6.59, -0.43, 24.8], [-4.41, 0.34, 23.21], [-5.87, -2.62, 23.23], [-6.58, -0.35, 21.8], [-3.72, -1.94, 21.75], [-5.97, -1.95, 20.04], [-4.35, 0.32, 20.22]], "largest_force_eV_per_A": 0.033}, "run_times": ["structure search with the learned potential PET-MAD and D3 (82 atoms): 117 s on 16 vCPUs (AMD EPYC).", "r²SCAN+rVV10 relaxation of a slab in our DFT code, 3 runs (32 to 82 atoms): 105 to 559 s each on 16 vCPUs (Intel Xeon).", "r²SCAN+rVV10 single point of a slab in our DFT code, 3 runs (32 to 82 atoms): 42 to 226 s each on 16 vCPUs (Intel Xeon)."]}